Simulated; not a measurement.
{"formula": "Y3RhIn3Ge2", "space_group": "P-62m", "property": "orbital make-up of the electronic states", "method": {"name": "r²SCAN, with Löwdin's projections of the states", "program": "our DFT code", "known_error": "In our tests on 61 crystals, our DFT code and VASP agreed within 0.05 eV on a centre and 1 point on a share nine times in ten, but another choice of orbitals often changes a share by 10 to 60% of itself, and typically moves a centre by 0.1 eV, or by 0.3 for an early metal's d and 0.7 for a metal's p."}, "notes": ["Our DFT code projects the states on free atoms' orbitals, made orthogonal by Löwdin's method, and our own script averages over energy, so counts and shares are approximate.", "A shell's centre is the mean energy of the middle 80% of its filled states, over all its element's atoms, and its marks are the means around their 10% and 90% points. Its count includes its share of the bonds, so a formally empty shell has one too.", "Energies are from the Fermi level, and states are counted down to −12 eV, or −17 for Y 4d, In 5s, In 5p, Ge 4s and Ge 4p. A shell may have gaps between its marks, so its centre is a mean and needn't be a level. Weight in a distant band can pull a mark far out, and the centre too.", "Densities of states are of both spins, and are converged to about 5%, except beside narrow peaks and in dips. Those at the Fermi level are averaged over about 0.1 eV, so beside a steep edge they take in its tail.", "The rest of the states lies in shells that aren't named, such as most elements' outer s, or in no orbital, as between the atoms. Most metals' empty p shells aren't projected on, so their neighbours' counts and shares take in part of that weight.", "The d shell of Y is wide enough to take in part of the neighbours' states, so its weight in the filled states and at the Fermi level can be too high.", "These states are calculated without spin–orbit coupling, which would split In 5p."], "structure": {"cell": {"a": 7.268, "c": 4.306}, "sites": [["Y", "3f", 0.4066, 0, 0], ["Rh", "1a", 0, 0, 0], ["In", "3g", 0.7576, 0, 0.5], ["Ge", "2d", "1/3", "2/3", 0.5]], "relaxed_in": "r²SCAN", "starting_structure": "a calculated one from the Open Quantum Materials Database"}, "values": {"filled_shells": {"Y 4d": {"electrons_per_atom": 2.1, "centre_eV": -2.65, "lower_mark_eV": -7.3, "upper_mark_eV": -0.5}, "Rh 4d": {"electrons_per_atom": 8.4, "centre_eV": -2.75, "lower_mark_eV": -4.0, "upper_mark_eV": -1.7}, "In 5s": {"electrons_per_atom": 1.0, "centre_eV": -6.61, "lower_mark_eV": -9.7, "upper_mark_eV": -2.8}, "In 5p": {"electrons_per_atom": 2.1, "centre_eV": -3.58, "lower_mark_eV": -8.4, "upper_mark_eV": -1.0}, "Ge 4s": {"electrons_per_atom": 1.3, "centre_eV": -9.19, "lower_mark_eV": -10.4, "upper_mark_eV": -5.0}, "Ge 4p": {"electrons_per_atom": 3.1, "centre_eV": -3.11, "lower_mark_eV": -6.2, "upper_mark_eV": -1.5}}, "states_at_the_fermi_level_per_eV_per_atom": 0.25, "mean_states_per_eV_per_atom_in_ranges_from_the_fermi_level": {"−1.5 to 0 eV": 0.35, "−0.3 to 0 eV": 0.23, "0 to 0.3 eV": 0.44, "0 to 1.5 eV": 0.6}, "shares_at_the_fermi_level_percent": {"Y 4d": 59, "In 5p": 18, "Rh 4d": 10, "Ge 4p": 6, "In 5s": 2, "Ge 4s": 1, "the rest": 4}, "states_at_the_fermi_level_per_eV_per_atom_of_its_element": {"Y 4d": 0.44, "Rh 4d": 0.21, "In 5s": 0.012, "In 5p": 0.14, "Ge 4s": 0.015, "Ge 4p": 0.068}}, "ground_state": {"method": "r²SCAN", "program": "our DFT code", "energy_above_hull_meV_per_atom": 0, "magnetic_order": "none"}, "notes_on_the_results": {"notes": ["Within 1.5 eV of the Fermi level the density of states, per eV and atom and averaged over about 0.1 eV, is highest (1.03) at +1.25 eV. Within 1.5 eV of the Fermi level it is lowest (0.20) at −0.65 eV."]}, "run_times": {"this_property": ["Our DFT code, r²SCAN single point with density of states (9 atoms, 288 k-points, 1,815-point k-mesh for the density of states): 25 s on 16 vCPUs (AMD EPYC)."]}}